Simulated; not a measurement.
{"formula": "EuMg2Sb2", "space_group": "P-3m1", "property": "cell", "units": {"volume": "Å³ per atom", "a": "Å", "c": "Å"}, "notes": ["The measured volume is a single paper's, mostly at room temperature, and other papers' can differ from it by 1 or 2%.", "A calculated cell leaves out zero-point and thermal expansion, unless its method names them.", "The starting structure is a measured one from the Crystallography Open Database, with 5 atoms in the primitive cell.", "Each ground state has the lowest of a few collinear magnetic orders, which needn't be the real crystal's.", "A method without structure_from relaxed the crystal itself. Its time sums all of its runs on this crystal, with any search of magnetic orders. A method with structure_from starts from that ground state, whose runs its time leaves out, and so does one with relaxed_again_from, which then relaxes the crystal by its own method. Runs on elements and free atoms, which many crystals share, are mostly left out too. Machines differ, so like runs' times can differ severalfold. K-points are counted before symmetry."], "notes_on_several_methods": [{"methods": ["r²SCAN", "r²SCAN+D3", "r²SCAN+D4", "r²SCAN+rVV10"], "note": "r²SCAN can make the volume of a compound of divalent Eu 5% too small. It also binds trivalent Eu too weakly, by about 0.6 eV for each Eu atom beyond its usual error, in our test against measurement."}], "calculated": {"the local density approximation": [{"method": "LDA", "program": "our DFT code", "values": {"volume": 27.29, "a": 4.615, "c": 7.398}, "magnetic_order": "ferromagnetic, undecided", "vCPU_hours": 0.31, "longest_run": "Our DFT code, LDA single point with band energies (5 atoms, 900 k-points, bands at 667 k-points, spin-polarised): 24 s on 16 vCPUs (AMD EPYC)"}], "GGAs": [{"method": "BLYP", "program": "our DFT code", "values": {"volume": 31.21, "a": 4.782, "c": 7.88}, "magnetic_order": "ferromagnetic, undecided", "vCPU_hours": 0.49, "longest_run": "Our DFT code, BLYP single point with band energies (5 atoms, 864 k-points, bands at 584 k-points, spin-polarised): 62 s on 16 vCPUs (Intel Xeon)"}, {"method": "PBE", "program": "our DFT code", "values": {"volume": 29.67, "a": 4.726, "c": 7.67}, "magnetic_order": "ferromagnetic, undecided", "vCPU_hours": 0.58, "longest_run": "Our DFT code, PBE single point (20 atoms, 128 k-points, spin-polarised, light settings): 64 s on 16 vCPUs (Intel Xeon)"}, {"method": "PBEsol", "program": "our DFT code", "notes": ["PBEsol puts Eu's filled 4f levels too high, which narrows the gap of a compound of divalent Eu or closes it, and its volume can be 10% too small."], "values": {"volume": 28.34, "a": 4.669, "c": 7.505}, "magnetic_order": "ferromagnetic, undecided", "vCPU_hours": 0.38, "longest_run": "Our DFT code, PBEsol single point (20 atoms, 128 k-points, spin-polarised, light settings): 26 s on 16 vCPUs (Intel Xeon)"}, {"method": "revPBE", "program": "our DFT code", "values": {"volume": 30.55, "a": 4.764, "c": 7.773}, "magnetic_order": "ferromagnetic, undecided", "vCPU_hours": 0.4, "longest_run": "Our DFT code, revPBE single point (20 atoms, 128 k-points, spin-polarised, light settings): 17 s on 16 vCPUs (AMD EPYC)"}, {"method": "RPBE", "program": "our DFT code", "values": {"volume": 30.84, "a": 4.778, "c": 7.8}, "magnetic_order": "ferromagnetic, undecided", "vCPU_hours": 0.27, "longest_run": "Our DFT code, RPBE single point (5 atoms, 864 k-points, spin-polarised): 13 s on 4 vCPUs (AMD EPYC)"}], "GGAs with dispersion forces": [{"method": "PBE+D3", "program": "our DFT code", "values": {"volume": 28.18, "a": 4.656, "c": 7.505}, "magnetic_order": "ferromagnetic, undecided", "vCPU_hours": 0.38, "longest_run": "Our DFT code, PBE+D3 single point (20 atoms, 128 k-points, spin-polarised, light settings): 29 s on 16 vCPUs (AMD EPYC)"}, {"method": "revPBE+D3", "program": "our DFT code", "values": {"volume": 27.71, "a": 4.628, "c": 7.468}, "magnetic_order": "ferromagnetic, undecided", "vCPU_hours": 0.38, "longest_run": "Our DFT code, revPBE+D3 single point (20 atoms, 128 k-points, spin-polarised, light settings): 31 s on 16 vCPUs (Intel Xeon)"}], "meta-GGAs": [{"method": "LAK", "program": "VASP 6.6.1", "values": {"volume": 30.56, "a": 4.75, "c": 7.82}, "magnetic_order": "antiferromagnetic, undecided", "notes_on_the_results": {"notes": ["The least direct gap is 0.39 eV. That is in the zone of the magnetic cell, which is twice as large as the crystal's primitive cell and folds its bands. But LAK puts europium's filled 4f states too high, so the real gap may be much wider."]}}, {"method": "r²SCAN", "program": "our DFT code", "values": {"volume": 29.52, "a": 4.702, "c": 7.71}, "magnetic_order": "antiferromagnetic, undecided", "vCPU_hours": 0.6, "longest_run": "Our DFT code, r²SCAN single point (10 atoms, 432 k-points, spin-polarised): 48 s on 16 vCPUs (Intel Xeon)", "notes_on_the_results": {"notes": ["The least direct gap is 0.30 eV. That is in the zone of the magnetic cell, which is twice as large as the crystal's primitive cell and folds its bands. But r²SCAN puts europium's filled 4f states too high, so the real gap may be much wider."]}}, {"method": "r²SCAN", "program": "ABINIT 10.8.3", "values": {"volume": 29.33, "a": 4.701, "c": 7.661}, "magnetic_order": "ferromagnetic, undecided"}, {"method": "r²SCAN+D3", "program": "our DFT code", "values": {"volume": 28.88, "a": 4.672, "c": 7.641}, "magnetic_order": "antiferromagnetic, undecided", "vCPU_hours": 0.32, "longest_run": "Our DFT code, r²SCAN+D3 single point (10 atoms, 432 k-points, spin-polarised): 16 s on 16 vCPUs (AMD EPYC)", "notes_on_the_results": {"notes": ["The least direct gap is 0.27 eV. That is in the zone of the magnetic cell, which is twice as large as the crystal's primitive cell and folds its bands. But r²SCAN puts europium's filled 4f states too high, so the real gap may be much wider."]}}, {"method": "r²SCAN+D4", "program": "our DFT code", "values": {"volume": 29.17, "a": 4.686, "c": 7.672}, "magnetic_order": "antiferromagnetic, undecided", "vCPU_hours": 0.4, "longest_run": "Our DFT code, r²SCAN+D4 single point (10 atoms, 144 k-points, spin-polarised, light settings): 18 s on 16 vCPUs (Intel Xeon)", "notes_on_the_results": {"notes": ["The least direct gap is 0.28 eV. That is in the zone of the magnetic cell, which is twice as large as the crystal's primitive cell and folds its bands. But r²SCAN puts europium's filled 4f states too high, so the real gap may be much wider."]}}, {"method": "r²SCAN+rVV10", "program": "our DFT code", "values": {"volume": 29.09, "a": 4.684, "c": 7.655}, "magnetic_order": "antiferromagnetic, undecided", "vCPU_hours": 0.55, "longest_run": "Our DFT code, r²SCAN+rVV10 single point (20 atoms, 128 k-points, spin-polarised, light settings): 24 s on 16 vCPUs (Intel Xeon)", "notes_on_the_results": {"notes": ["The least direct gap is 0.25 eV. That is in the zone of the magnetic cell, which is twice as large as the crystal's primitive cell and folds its bands. But r²SCAN puts europium's filled 4f states too high, so the real gap may be much wider."]}}], "hybrid functionals": [{"method": "B3LYP", "program": "our DFT code", "values": {"volume": 30.88, "a": 4.752, "c": 7.895}, "magnetic_order": "antiferromagnetic, undecided", "vCPU_hours": 2.3, "longest_run": "Our DFT code, B3LYP single point (10 atoms, 36 k-points, spin-polarised): 1.7 min on 16 vCPUs (Intel Xeon)"}, {"method": "HSE06", "program": "our DFT code", "values": {"volume": 29.89, "a": 4.709, "c": 7.781}, "magnetic_order": "antiferromagnetic, undecided", "vCPU_hours": 2.6, "longest_run": "Our DFT code, HSE06 single point (10 atoms, 36 k-points, spin-polarised): 2.3 min on 16 vCPUs (AMD EPYC)"}, {"method": "HSE06+D3", "program": "our DFT code", "values": {"volume": 27.98, "a": 4.62, "c": 7.568}, "magnetic_order": "antiferromagnetic, undecided", "vCPU_hours": 3.6, "longest_run": "Our DFT code, HSE06+D3 relaxation (10 atoms, 36 k-points, spin-polarised, 5 steps): 2.1 min on 16 vCPUs (Intel Xeon)"}, {"method": "HSEsol", "program": "our DFT code", "values": {"volume": 29.02, "a": 4.674, "c": 7.67}, "magnetic_order": "antiferromagnetic, undecided", "vCPU_hours": 4.2, "longest_run": "Our DFT code, HSEsol relaxation (10 atoms, 36 k-points, spin-polarised, 4 steps): 4.0 min on 16 vCPUs (AMD EPYC)"}, {"method": "PBE0", "program": "our DFT code", "values": {"volume": 29.85, "a": 4.707, "c": 7.779}, "magnetic_order": "antiferromagnetic, undecided", "vCPU_hours": 2.0, "longest_run": "Our DFT code, PBE0 single point (10 atoms, 36 k-points, spin-polarised): 75 s on 16 vCPUs (AMD EPYC)"}, {"method": "r²SCAN0", "program": "our DFT code", "values": {"volume": 29.71, "a": 4.696, "c": 7.781}, "magnetic_order": "antiferromagnetic", "vCPU_hours": 2.8, "longest_run": "Our DFT code, r²SCAN0 relaxation (10 atoms, 36 k-points, spin-polarised, 4 steps): 3.7 min on 16 vCPUs (Intel Xeon)"}, {"method": "r²SCANh", "program": "our DFT code", "values": {"volume": 29.66, "a": 4.7, "c": 7.753}, "magnetic_order": "antiferromagnetic", "vCPU_hours": 1.7, "longest_run": "Our DFT code, r²SCANh single point (10 atoms, 36 k-points, spin-polarised): 70 s on 16 vCPUs (AMD EPYC)"}]}, "without_a_value": [{"methods": ["AM05 in VASP", "BEEF-vdW in VASP", "vdW-DF2 in VASP", "rev-vdW-DF2 in VASP", "optB86b-vdW in VASP", "optB88-vdW in VASP", "vdW-DF-cx in VASP", "vdW-DF3-opt2 in VASP", "rVV10 in VASP", "PBEsol in VASP", "r²SCAN in VASP", "PBE in VASP"], "why": "It gave no result. The electrons did not reach self-consistency."}, {"methods": ["SCAN in VASP"], "why": "Our set-up doesn't run it."}, {"methods": ["revTPSS in VASP"], "why": "Our set-up doesn't run it."}, {"methods": ["MS2 in VASP"], "why": "Our set-up doesn't run it."}, {"methods": ["r²SCAN-L in VASP"], "why": "Our set-up doesn't run it."}, {"methods": ["OFR2 in VASP"], "why": "Our set-up doesn't run it."}]}